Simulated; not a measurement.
{"step": "NH3* → NH2* + H*", "covered_by": "CH2CHCHCH2*, 2 in the cell, or 2.0 a nm²", "face": "Ru(0001)", "about": "Part of a network of reactions for the thermal atomic layer deposition of Ru on itself. The slab was cut from the crystal at rev-vdW-DF2's lattice (a = 2.711, c = 4.276 Å), and is 6.4 Å thick, with its lowest 50% of atoms held. In rev-vdW-DF2's tests of this slab with Cl, CO and an adatom, a finer k-mesh than the energies' moved an energy of adsorption by up to 0.01 eV (0.5%), a wider cell (where the site was the same) by 0.01 eV (0.6%), and more held layers by 0.07 eV (3.3%), where the percentages are of those energies' mean size.", "method": "Plane-wave PAW DFT in our DFT code. rev-vdW-DF2 made the structures and vibrations, from starts that learned potentials proposed, and r²SCAN+rVV10, optB88-vdW and RPBE are single points on those structures. optB88-vdW is close kin to rev-vdW-DF2, so their agreement shows little. RPBE has no dispersion, so it binds large fragments too weakly, to the slab and to each other. A star marks what is adsorbed. Energies are electronic, with no zero-point energy unless they say so. PET-MAD ran with D3 dispersion. The slab is Ru64, with its lowest 32 atoms held, in a cell of 1.02 nm² by 22.5 Å, with a dipole correction. Its k-mesh is 2×2 shifted for structures and 3×3 shifted for energies, which are extrapolated from a Gaussian smearing of 0.2 eV. Each energy had a search for lower electronic states. rev-vdW-DF2's also tested for a magnet, and the other methods have spin only where it found one. In a bond or a structure the slab's atoms are marked (s) and the layer's (l), and z is from the slab's highest atom under the layer alone. Atoms count as bonded within 1.22 times the sum of their covalent radii plus 0.1 Å, and hollows of different stacking aren't told apart. Wavenumbers are with the slab held still, so by the reduced mass the stretch of a bond to one of its atoms is too low, by up to about half where that atom is much the lighter. The layer is held still too, so the stretch of a heavy atom's bond to one of its light atoms can be several times too low. The layer's copies are spectators, and whatever the equation names is added to them. Every structure has that same count, which stay whole on the slab but are arranged anew, and its energy is taken against the layer alone, as its own search arranged it, which needn't be the lowest way. What is added can squeeze the spectators into the rest of a small cell, which can cost more than on a wide face at this coverage. Only a metal atom that is added, bare or in a complex, may bond to spectators, and not if one of its ligands is their like. Any other bond to one counts as another species, and so as another step. Whether such a layer would form, or last at a process's temperature, isn't tested here. Each reactant and product is at its lowest found, in a cell of its own with the whole layer.", "the_layer_alone_in_rev-vdW-DF2": {"copies_by_their_bonds": {"C to 1 Ru (×2); C to 2 Ru; C to 3 Ru": 2}}, "search": "The learned potential PET-MAD began 18 scans and 40 guesses with the bonds half made, tried tops in 64 further arrangements of the spectators, and refined the lowest. DFT tried 3 of its lowest paths, and a lower one may exist. Moves between sites, of the spectators too, are taken to be faster than the step.", "known_errors": ["Against 15 barriers of small molecules on Ru, Rh, Ir and NiAl, derived from measurements (three are those of functionals that match molecular beams, one of them RPBE), the mean absolute error was 0.41 eV (46% of the mean size) in rev-vdW-DF2, 0.50 (55%) in r²SCAN+rVV10, 0.35 (39%) in optB88-vdW and 0.16 (18%) in RPBE. On average rev-vdW-DF2 put the 7 from the gas 0.56 eV (77%) too low, the 5 splittings on the surface 0.29 eV (31%) too low and the 3 recombinations 0.28 eV (22%) too high. In rev-vdW-DF2, 29 differences between them of over 0.2 eV (0.87 on average) were 58% off, and 86% had the right sign. So rev-vdW-DF2 missed our pass mark (0.2 eV and 25%, with differences under 50% off and 85% right in sign). RPBE met it. Trends between faces are barely tested. No measured case had a halogen, a precursor or a large ligand, or was on Mo or a silicide.", "That check is of clean faces. Among spectators only two values were checked, water's binding among O on Ru and CO's barrier to burning among O on Rh (with 0.44 of a layer, against the measured 0.5), and the mean absolute error was 0.18 eV (20% of the mean size) in rev-vdW-DF2, 0.33 (37%) in r²SCAN+rVV10, 0.18 (21%) in optB88-vdW and 0.27 (30%) in RPBE. These are too few for a pass.", "A lower arrangement may exist. A fragment that is no step's reactant has seldom had such a start.", "Of 161 random states and tops on covered faces, a search twice as long from another seed found one lower by over 0.1 eV for 29 (18%), by 1.12 eV at most, and only a higher one for 25. It found one for 1 of the 2 that had none.", "In 14 random cases with no spin in the narrower cells, VASP's r²SCAN+rVV10 gave the saddles' heights over their two ends within 0.008 eV of this program's on average (1.0% of their mean size), and 0.04 eV at worst."], "outcome": "The top is a saddle that was converged on DFT's forces, with a negative curvature along its mode. DFT relaxations from its two sides gave the structures before and after it. Those could stop at 0.05 eV/Å, so either may be a shelf and no true minimum.", "top_above_the_reactants_eV": {"covered": {"rev-vdW-DF2": 1.06, "r²SCAN+rVV10": 1.07, "optB88-vdW": 1.12, "RPBE": 1.2, "range": "0.14 eV, 13% of their mean size (0.06 eV without RPBE)"}, "clean": {"rev-vdW-DF2": 1.21, "r²SCAN+rVV10": 1.24, "optB88-vdW": 1.27, "RPBE": 1.36}}, "top_above_the_free_molecule_eV": {"covered": {"rev-vdW-DF2": 0.28, "r²SCAN+rVV10": 0.22, "optB88-vdW": 0.33, "RPBE": 1.01, "range": "0.79 eV, 172% of their mean size (0.11 eV without RPBE)", "signs": "agree"}, "clean": {"rev-vdW-DF2": 0.03, "r²SCAN+rVV10": -0.06, "optB88-vdW": 0.1, "RPBE": 0.72}}, "top_above_the_products_eV": {"covered": {"rev-vdW-DF2": 1.44, "r²SCAN+rVV10": 1.52, "optB88-vdW": 1.45, "RPBE": 1.41, "range": "0.11 eV, 8% of their mean size (0.08 eV without RPBE)"}, "clean": {"rev-vdW-DF2": 1.39, "r²SCAN+rVV10": 1.48, "optB88-vdW": 1.39, "RPBE": 1.38}}, "reaction_energy_eV": {"covered": {"rev-vdW-DF2": -0.38, "r²SCAN+rVV10": -0.45, "optB88-vdW": -0.33, "RPBE": -0.21, "range": "0.24 eV, 70% of their mean size (0.12 eV without RPBE)", "signs": "agree"}, "clean": {"rev-vdW-DF2": -0.18, "r²SCAN+rVV10": -0.24, "optB88-vdW": -0.12, "RPBE": -0.01}}, "rise_of_the_top_from_the_clean_face_eV": {"rev-vdW-DF2": 0.26, "r²SCAN+rVV10": 0.29, "optB88-vdW": 0.23, "RPBE": 0.29, "range": "0.06 eV, 22% of their mean size (0.06 eV without RPBE)", "signs": "agree"}, "rates": {"about": "By transition-state theory, at kT/h over the highest in free energy of the top and the two sides, with no tunnelling, diffusion or count of equivalent paths. Where two fragments meet, a constant is per site, and is to be multiplied by both coverages. The adsorbate's atoms vibrate harmonically on a rigid slab, with imaginary modes and those under 50 cm⁻¹ raised to that, which understates the entropy of what is loosely bound. They leave out the layer's own vibrations and the entropy of its arrangements.", "°C": [200, 300, 400], "forward": {"rev-vdW-DF2_zero_point_change_to_the_top_eV": -0.26, "rev-vdW-DF2_prefactor_over_the_top_at_300_°C_per_s": "4.5e+12", "log10_rate_constant_per_s": {"rev-vdW-DF2": [4.0, 5.6, 6.7], "r²SCAN+rVV10": [3.8, 5.5, 6.6], "optB88-vdW": [3.3, 5.0, 6.2], "RPBE": [2.5, 4.3, 5.6], "range": [1.5, 1.3, 1.1], "range_without_RPBE": [0.7, 0.6, 0.5]}}, "backward": {"rev-vdW-DF2_zero_point_change_to_the_top_eV": -0.1, "rev-vdW-DF2_prefactor_over_the_top_at_300_°C_per_s": "3.7e+13", "log10_rate_constant_per_s": {"rev-vdW-DF2": [-0.8, 1.8, 3.6], "r²SCAN+rVV10": [-1.7, 1.1, 3.0], "optB88-vdW": [-1.0, 1.7, 3.5], "RPBE": [-0.5, 2.0, 3.8], "range": [1.2, 0.9, 0.8], "range_without_RPBE": [0.9, 0.7, 0.6]}}, "from_the_gas": {"about": "Of an ideal gas that is trapped at every collision, and then either leaves or takes this step, on 15 sites a nm². It assumes a free way to where the path begins, which may be a ready hole in the layer, so the real chance may be orders of magnitude lower.", "collisions_per_site_and_s_at_10_Pa": [20000.0, 18000.0, 16000.0], "log10_chance_per_collision_if_the_way_in_is_free": {"rev-vdW-DF2": [-4.3, -3.9, -3.6], "r²SCAN+rVV10": [-3.6, -3.4, -3.2], "optB88-vdW": [-4.7, -4.3, -3.9], "RPBE": [-12.0, -10.3, -9.0], "range": [8.4, 6.9, 5.8], "range_without_RPBE": [1.1, 0.9, 0.7]}}}, "in_rev-vdW-DF2": {"apart": {"NH3*": "N to 1 Ru", "H*": "H to 3 Ru", "NH2*": "N to 2 Ru"}, "along_the_path": {"before": {"eV_against_the_top_on_the_structures_mesh": -1.05, "parting_N1–H4_Å": 1.02, "bonded": "N to 1 Ru"}, "top": {"eV_against_the_top_on_the_structures_mesh": 0.0, "parting_N1–H4_Å": 1.53, "bonded": "N to 1 Ru; H to 2 Ru"}, "after": {"eV_against_the_top_on_the_structures_mesh": -1.03, "parting_N1–H4_Å": 2.42, "bonded": "N to 2 Ru; H to 3 Ru"}}, "at_the_top": {"bonds_to_the_slab_Å": {"N1–Ru(s)": [2.1], "H4–Ru(s)": [1.96, 1.96]}, "own_bonds_Å": {"N1–H2": 1.02, "N1–H3": 1.02}, "bader_charge_e": -0.31, "bader_charges_e": {"N1": -1.02, "H2": 0.35, "H3": 0.35, "H4": 0.01}, "work_function_eV": {"the_layer_alone": 3.98, "with_it": 3.79}, "wavenumbers_cm-1": "1079i 147 162 310 375 505 591 738 895 1466 3365 3476", "to_the_nearest_spectators_Å": ["H2–H(l) 2.31", "N1–H(l) 2.62"], "structure_Å": "N1 0.00 0.00 2.06; H2 0.26 0.82 2.61; H3 -0.57 -0.65 2.61; H4 -1.08 0.62 1.16; Ru(s) 0.36 -0.21 0.00; Ru(s) -0.99 2.16 -0.04; Ru(s) -2.36 -0.22 -0.05; H(l) 2.33 1.77 2.22; H(l) 1.82 -1.81 2.63"}}, "doubts": ["The barrier to getting through the layer from the gas has no estimate here, and may be what limits this step."], "run_times": ["a search for a fragment's layers with the learned potential PET-MAD (124 atoms): 1,649 s on 16 vCPUs (AMD EPYC).", "anneals by molecular dynamics, and relaxations with a learned potential, and not DFT (84 atoms): 85 s on one shared H100.", "relaxations with a learned potential, and not DFT (84 atoms): 1 s on one shared H100.", "rev-vdW-DF2 relaxation of a slab in our DFT code, 4 runs (84 atoms): 66 to 121 s each on 16 vCPUs (AMD EPYC).", "rev-vdW-DF2 single point on a slab in our DFT code, with a search for lower electronic states, 4 runs (84 to 88 atoms): 41 to 842 s each on 16 vCPUs (AMD EPYC, Intel Xeon).", "a search for a fragment's poses with the learned potential PET-MAD (68 atoms): 71 s on 16 vCPUs (AMD EPYC).", "a search for a step's saddles with the learned potential PET-MAD, 2 runs (68 to 88 atoms): 505 to 1,897 s each on 16 vCPUs (AMD EPYC).", "a search for a fragment's poses among spectators with the learned potential PET-MAD (88 atoms): 203 s on 16 vCPUs (AMD EPYC).", "rev-vdW-DF2 search for a saddle and its ends in our DFT code, with the learned potential PET-MAD choosing the steps (88 atoms): 894 s on 16 vCPUs (AMD EPYC).", "r²SCAN+rVV10 single point on a slab in our DFT code, with a search for lower electronic states, 2 runs (84 to 88 atoms): 203 to 284 s each on 16 vCPUs (AMD EPYC, Intel Xeon).", "optB88-vdW single point on a slab in our DFT code, with a search for lower electronic states, 2 runs (84 to 88 atoms): 76 to 87 s each on 16 vCPUs (AMD EPYC).", "RPBE single point on a slab in our DFT code, with a search for lower electronic states, 2 runs (84 to 88 atoms): 52 to 71 s each on 16 vCPUs (AMD EPYC, Intel Xeon).", "rev-vdW-DF2 force constants of an adsorbate by finite differences in our DFT code (88 atoms): 255 s on 16 vCPUs (AMD EPYC)."]}